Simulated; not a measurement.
{"formula": "BaSr2Np3N8", "space_group": "R3m", "property": "Bader charges", "method": {"name": "r²SCAN, with Bader's analysis of the density", "program": "our DFT code", "known_error": "In our tests on over 100 crystals, our DFT code's and VASP's mean charges of an element differed by 0.01 e in the median, and by about 0.3 e at most, in perchlorates, where our DFT code's match a calculation with all the electrons."}, "notes": ["Sites are numbered by element in the order of the structure's list, and are given only where an element's atoms differ by 0.05 e or more.", "A Bader charge is not an oxidation state: in a salt it's usually smaller, and in an alloy it also counts how the atoms share the space.", "Our own script averages the atoms' charges, and gives any maximum of the density on a bond between two like atoms of a non-metal or metalloid to those atoms.", "The values leave out spin–orbit coupling.", "The remaining notes are on the crystal's structure and ground state.", "A partly filled 5f shell has several states in r²SCAN, and a calculation can end in one that is up to 0.1 eV per atom above the lowest, with another gap and another ranking of the magnetic orders.", "The ground state's moments on neptunium are the spins alone, without the orbital moments that spin–orbit coupling brings. The real moments on neptunium, and their order, may be quite different, or they may vanish.", "r²SCAN puts the filled 5f levels of neptunium too high and the empty ones too low, so the real gap may be much wider than r²SCAN's.", "With spin–orbit coupling a gap in r²SCAN is usually too narrow, so it needn't be nearer the real one than the gap without.", "r²SCAN can choose the wrong magnetic order, or give one to a crystal that really has none."], "caution": "The crystal's structure or ground state is in some doubt; see the notes after the results.", "structure": {"cell": {"a": 6.977, "c": 17.875}, "sites": [["Ba", "3a", 0, 0, 0], ["Sr", "3a", 0, 0, 0.2306], ["Sr", "3a", 0, 0, 0.6175], ["Np", "9b", 0.167, 0.833, 0.4513], ["N", "3a", 0, 0, 0.3899], ["N", "3a", 0, 0, 0.8435], ["N", "9b", 0.138, 0.862, 0.7267], ["N", "9b", 0.1918, 0.8082, 0.1763]], "relaxed_in": "r²SCAN", "starting_structure": "a calculated one from the Alexandria database"}, "values": {"mean_charges_e": {"Ba": 1.45, "Sr": 1.52, "Np": 2.32, "N": -1.43}, "charges_of_unlike_sites_e": {"N1": -1.45, "N2": -1.4, "N3": -1.41, "N4": -1.46}, "mean_basin_volumes_Å3": {"Ba": 28.9, "Sr": 19.6, "Np": 16.0, "N": 16.9}}, "ground_state": {"method": "r²SCAN", "program": "our DFT code", "energy_above_hull_meV_per_atom": 22, "magnetic_order": "ferrimagnetic", "kind_of_order_is_decided_in_this_method": false}, "notes_on_the_results": {"notes": ["The remaining notes are on the crystal's structure and ground state.", "The magnetic order is undecided, since the lowest states are too close to rank with confidence."]}, "run_times": {"this_property": ["Our DFT code, r²SCAN single point with Bader charges (14 atoms, 196 k-points, spin-polarised): 95 s on 16 vCPUs (Intel Xeon)."]}}